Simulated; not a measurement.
{"formula": "LiNpSnCl6", "space_group": "P-31c", "property": "magnetic ground state among collinear orders", "method": {"name": "r²SCAN+rVV10", "program": "dft", "known_error": "On compounds of Ce, Yb and the actinides in our tests, it told rightly whether a magnet has a net moment or is an antiferromagnet in 29 of 41, and gave moments to 30 of 43 that have no magnetic order."}, "notes": ["The moments are spins alone, and a site's is that within a sphere whose radius is about 0.4 of its atom's shortest bond.", "The values with spin–orbit coupling rest on a further run, with no atom moved and the spins started along c. All the others leave it out. A small change in an actinide's spin doesn't show that the coupling matters little.", "A partly filled 5f shell has several states in r²SCAN, and a calculation can end in one that is up to 0.1 eV per atom above the lowest, with another gap and another ranking of the magnetic orders.", "The moments on neptunium are the spins alone, without the orbital moment, which opposes the spin and is usually as large or larger. The real moments on neptunium, and their order, may be quite different, or they may vanish.", "r²SCAN puts the filled 5f levels of neptunium too high and the empty ones too low, so the real gap may be much wider than r²SCAN's, as it was by 1.5 to 2 eV in our tests of three dioxides.", "With spin–orbit coupling a gap in r²SCAN+rVV10 is usually too narrow, so it needn't be nearer the real one than the gap without."], "caution": "Some of these results are doubtful; see the notes after them.", "values": {"magnetic_order": "ferromagnetic", "kind_of_order_is_decided_in_this_method": false, "net_moment_μB_per_formula_unit": 4.0, "magnetisation_T": 0.19, "site_moments_μB": {"Np": 3.68}, "with_spin_orbit": {"sizes_of_spin_moments_μB": {"Np": 3.55}, "net_spin_moment_μB_per_formula_unit": 3.88}, "without_it_on_the_same_k_points": {"sizes_of_spin_moments_μB": {"Np": 3.68}, "net_spin_moment_μB_per_formula_unit": 4.0}, "list_of_orders_from_another_structure_or_filling": [{"order": "spins opposed in 2/3 of the Np–Np pairs at 6.80 Å and 1/3 at 7.20 Å", "energy_meV_per_magnetic_atom": -54}, {"order": "spins opposed in 2/3 of the Np–Np pairs at 6.80 Å and half at 7.20 Å", "energy_meV_per_magnetic_atom": -53}, {"order": "spins opposed in 2/3 of the Np–Np pairs at 6.80 Å and 2/3 at 7.20 Å", "energy_meV_per_magnetic_atom": -52}, {"order": "parallel spins", "energy_meV_per_magnetic_atom": 0}]}, "structure": {"cell": {"a": 6.757, "c": 12.224}, "sites": [["Li", "2c", "1/3", "2/3", 0.25], ["Np", "2d", "2/3", "1/3", 0.25], ["Sn", "2b", 0, 0, 0], ["Cl", "12i", 0.0201, 0.3596, 0.1286]], "relaxed_in": "r²SCAN+rVV10", "starting_structure": "a calculated one from the Alexandria database"}, "ground_state": {"method": "r²SCAN+rVV10", "program": "dft", "energy_above_hull_meV_per_atom": 82}, "notes_on_the_results": {"notes": ["By their coarse meshes of k-points, the list's energies can be several meV off.", "The magnetic order is undecided, since the lowest states are too close to rank with confidence. One of them has opposed spins and no net moment, and the values are for another.", "This is the lowest state found from six collinear starts. The list's distances and energies, per Np, are from rougher runs with fewer k-points, on the structure to which parallel spins first relaxed. With the two compared states relaxed and with the full k-points, the best other state (spins opposed in none of the pairs at 6.80 Å and all at 7.20 Å) lies 0.2 meV per Np higher. The gap depends on the order: in r²SCAN+rVV10 and on the same k-points, another state, with opposed spins and no net moment, has a gap that is 0.07 eV wider. The list leaves out further states, from +0.1 up.", "Parallel spins gain 64 meV per Np by a distortion that changes the crystal's symmetry, to which an opposed order led, and the comparison allows for that. Much of that gain may come from another filling of the f orbitals, and not from the atoms' moves.", "A distortion to a lower symmetry strains the crystal by up to 0.9% and shifts atoms by up to 0.03 Å, which is averaged out in the structure that is given.", "The list is from before parallel spins gained 64 meV per Np, so its differences hold much of that gain, and aren't couplings of the spins."]}}